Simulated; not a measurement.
{"material": "amorphous Y₅₀Ta₃₄Al₁₆ oxide", "family": "amorphous high-κ oxides", "design": {"base": "Y", "second": "Ta", "second_percent": 34, "third": "Al", "third_percent": 16, "fourth": null, "fourth_percent": 0, "nitrogen": 0}, "nominal_atomic_percent": {"Al": 5.63, "O": 64.79, "Ta": 11.97, "Y": 17.61}, "method": "One cell of this glass, which learned potentials quenched from the melt and DFT then relaxed. One cell's values scatter about the glass's. Springs kept the hot anions from pairing. So fast a quench leaves more disorder than a real glass has, and the composition may really crystallise or unmix. VASP then calculated the cells in r²SCAN+rVV10 at one k-point, without spin. A cell counts as relaxed if no force is over 0.15 eV/Å. A learned potential proposes how the ions follow a strain or a field, and directions in which it slides are pinned. That can leave one cell's modulus a fifth too high. The moduli are Voigt's averages, an upper bound. Neighbours are counted within 1.32 times the cation's usual distance to its three nearest anions, and their means are over the cations. The mean bond length averages each kind of bond's median. The formation energy is from the elements' crystals and molecules, whose runs had their own cutoff and k-meshes, with no correction. The electrons' responses are plain r²SCAN's. The spectrum is of independent electrons on a finer mesh, with the empty bands raised by HSE06's shift. Tauc's line is fitted where α is 30,000 to 200,000 per cm, and no gap is given where it ends well below the cells' lowest transitions. The index is at 633 nm, from ε∞ in a finite field, with that spectrum's dispersion.", "check_against_measurements": {"summary": "Against measurements on dense films and bulk glasses of oxides and oxynitrides, this method's mean error, and its root-mean-square error in a change, were: density 1% low and 5% (45 cases); Young's modulus 18% low and 21% (29 cases); index 1% high and 3% (34 cases); dielectric constant κ 3% low and 37% (76 cases); Tauc gap 13% low and 23% (31 cases, and 1 with no value). Over amorphous materials of all sorts, they were 1% high and 2% for 50 bond lengths, and 1% high and 13% for 53 coordination numbers. No formation energy or thermal conductivity was compared.", "properties": {"density": {"bar": "met", "least_change_taken_as_resolved": "12%"}, "Young's modulus": {"bar": "missed, with an error in a change of 21% (23% among films), against a bar of 11% and 64% for predicting no change", "least_change_taken_as_resolved": "26%"}, "refractive index": {"bar": "missed, with an error in a change of 4.1% among films, against a bar of 3.5% and 19% for predicting no change", "least_change_taken_as_resolved": "7%"}, "dielectric constant κ": {"bar": "missed, with an error in a change of 37% (45% among films), against a bar of 15% and 90% for predicting no change", "least_change_taken_as_resolved": "57%"}, "Tauc gap": {"bar": "missed, with an error in a change of 23%, against a bar of 9% and 39% for predicting no change", "least_change_taken_as_resolved": "26%"}, "mean bond length": {"bar": "missed, with an error in a change of 2.7% among films, against a bar of 2% and 22% for predicting no change", "least_change_taken_as_resolved": "4%"}, "mean coordination number": {"bar": "missed, with an error in a change of 13% (15% among films), against a bar of 10% and 69% for predicting no change", "least_change_taken_as_resolved": "17%"}}}, "atoms_in_the_cell": {"Al": 6, "O": 66, "Ta": 12, "Y": 18}, "density_g_per_cm3": 6.352, "youngs_modulus_gpa": 120.213, "mean_coordination": 6.111, "mean_bond_length_angstrom": 2.145, "formation_energy_ev_per_atom": -3.486, "static_dielectric_constant": 16.797, "refractive_index": 2.022, "tauc_gap_ev": 5.182, "bulk_modulus_gpa": 102.184, "shear_modulus_gpa": 46.096, "electronic_dielectric_constant": 3.959, "hse06_gap_between_levels_at_gamma_ev": 4.749, "failures": [], "structure_from_the_learned_potential": {"cubic_cell_side_angstrom": 10.944, "positions_angstrom": {"Al": [[1.234, 1.275, 8.926], [6.328, 4.012, 4.048], [10.588, 1.905, 0.241], [7.795, 10.177, 0.294], [5.639, 4.708, 6.595], [2.533, 6.805, 1.022]], "O": [[7.99, 3.37, 3.546], [10.649, 2.355, 5.272], [10.028, 1.382, 2.042], [10.743, 9.119, 9.62], [9.186, 5.995, 4.165], [4.442, 4.096, 7.77], [0.688, 0.483, 10.702], [4.063, 7.569, 1.595], [10.411, 8.671, 4.743], [6.165, 5.618, 3.274], [7.172, 7.223, 5.127], [1.351, 7.811, 0.173], [0.435, 9.106, 2.328], [6.248, 1.485, 6.352], [1.086, 5.992, 5.374], [10.467, 10.563, 6.875], [5.59, 6.313, 10.019], [7.22, 9.862, 6.796], [10.866, 5.26, 10.593], [2.678, 2.151, 9.462], [7.167, 0.708, 1.217], [7.389, 6.137, 1.249], [9.621, 4.142, 7.058], [5.105, 9.277, 5.282], [8.862, 2.104, 10.919], [9.603, 6.886, 1.872], [4.79, 0.367, 0.227], [4.938, 6.392, 6.392], [3.891, 4.307, 2.652], [2.069, 10.25, 5.821], [1.06, 2.786, 0.946], [4.424, 3.01, 0.271], [4.7, 4.141, 5.091], [10.262, 7.369, 7.363], [8.064, 0.841, 3.811], [6.787, 3.265, 1.174], [8.055, 4.704, 10.189], [7.81, 8.647, 3.049], [0.575, 0.393, 3.99], [1.798, 6.0, 2.379], [10.934, 2.496, 9.378], [2.34, 7.966, 4.271], [7.105, 4.247, 5.65], [9.517, 3.949, 1.697], [7.038, 5.062, 7.898], [5.626, 2.347, 3.479], [2.069, 10.692, 8.57], [4.585, 10.217, 2.777], [6.406, 9.119, 0.663], [7.516, 7.536, 7.784], [2.337, 7.953, 8.074], [6.42, 2.027, 9.222], [3.145, 5.679, 10.751], [1.545, 1.902, 7.141], [4.939, 8.291, 7.984], [2.093, 3.628, 4.595], [4.817, 0.035, 8.126], [9.448, 9.9, 0.87], [7.672, 10.389, 9.463], [3.806, 9.021, 10.251], [2.648, 1.626, 2.783], [2.434, 10.097, 1.173], [3.841, 1.377, 5.24], [1.678, 5.203, 8.314], [8.474, 1.374, 7.59], [8.961, 7.057, 9.974]], "Ta": [[3.502, 9.486, 8.538], [8.269, 2.209, 2.068], [0.712, 0.605, 5.909], [6.813, 0.432, 7.878], [7.795, 6.808, 3.124], [7.298, 6.294, 9.308], [0.468, 9.546, 0.441], [4.629, 9.353, 1.092], [9.249, 5.488, 0.652], [5.995, 8.1, 6.339], [3.742, 2.774, 3.887], [5.909, 1.915, 0.086]], "Y": [[8.451, 2.448, 5.577], [5.857, 0.269, 4.416], [0.804, 4.126, 6.509], [1.776, 4.057, 10.23], [8.693, 6.024, 6.31], [8.8, 3.077, 8.921], [2.784, 1.256, 0.616], [0.614, 2.596, 3.15], [3.115, 5.854, 4.198], [0.185, 7.036, 3.438], [2.372, 9.977, 3.502], [9.551, 10.067, 3.26], [1.071, 8.198, 6.139], [5.288, 5.149, 1.117], [3.925, 2.001, 7.414], [9.129, 9.156, 8.118], [3.814, 6.171, 8.519], [0.36, 6.961, 9.252]]}}, "structure_relaxed_by_dft": {"cubic_cell_side_angstrom": 10.926, "positions_angstrom": {"Al": [[1.232, 1.269, 8.899], [6.316, 4.01, 4.042], [10.561, 1.888, 0.238], [7.781, 10.153, 0.302], [5.629, 4.708, 6.594], [2.527, 6.782, 1.027]], "O": [[7.979, 3.386, 3.551], [10.632, 2.348, 5.261], [10.016, 1.37, 2.029], [10.73, 9.096, 9.599], [9.164, 5.991, 4.153], [4.428, 4.1, 7.772], [0.688, 0.479, 10.685], [4.055, 7.541, 1.599], [10.382, 8.667, 4.738], [6.143, 5.616, 3.274], [7.156, 7.222, 5.11], [1.343, 7.781, 0.185], [0.451, 9.092, 2.332], [6.234, 1.497, 6.344], [1.075, 5.985, 5.365], [10.437, 10.552, 6.872], [5.57, 6.316, 10.01], [7.191, 9.838, 6.782], [10.848, 5.246, 10.572], [2.682, 2.14, 9.43], [7.163, 0.703, 1.226], [7.374, 6.13, 1.249], [9.601, 4.134, 7.042], [5.075, 9.27, 5.273], [8.838, 2.107, 10.898], [9.582, 6.887, 1.872], [4.794, 0.353, 0.227], [4.921, 6.382, 6.364], [3.895, 4.303, 2.652], [2.064, 10.224, 5.822], [1.053, 2.777, 0.936], [4.411, 2.998, 0.28], [4.69, 4.11, 5.104], [10.239, 7.354, 7.354], [8.065, 0.853, 3.816], [6.782, 3.26, 1.179], [8.034, 4.697, 10.182], [7.788, 8.662, 3.041], [0.587, 0.396, 3.976], [1.797, 5.977, 2.384], [10.915, 2.481, 9.354], [2.338, 7.952, 4.264], [7.09, 4.259, 5.642], [9.511, 3.934, 1.703], [7.013, 5.042, 7.899], [5.626, 2.344, 3.471], [2.046, 10.661, 8.573], [4.584, 10.206, 2.769], [6.398, 9.09, 0.656], [7.502, 7.522, 7.766], [2.325, 7.93, 8.053], [6.398, 2.024, 9.195], [3.135, 5.671, 10.726], [1.55, 1.894, 7.123], [4.931, 8.268, 7.97], [2.093, 3.618, 4.592], [4.803, 0.034, 8.111], [9.438, 9.878, 0.866], [7.652, 10.37, 9.451], [3.801, 8.987, 10.22], [2.651, 1.621, 2.764], [2.452, 10.066, 1.159], [3.834, 1.345, 5.212], [1.675, 5.189, 8.295], [8.464, 1.367, 7.583], [8.939, 7.048, 9.968]], "Ta": [[3.492, 9.472, 8.505], [8.257, 2.212, 2.081], [0.703, 0.609, 5.894], [6.801, 0.437, 7.871], [7.776, 6.82, 3.116], [7.278, 6.29, 9.302], [0.475, 9.525, 0.438], [4.615, 9.333, 1.082], [9.235, 5.48, 0.653], [5.983, 8.1, 6.327], [3.737, 2.764, 3.88], [5.907, 1.911, 0.087]], "Y": [[8.431, 2.455, 5.575], [5.86, 0.263, 4.397], [0.807, 4.118, 6.498], [1.779, 4.04, 10.204], [8.68, 6.015, 6.297], [8.781, 3.082, 8.906], [2.787, 1.252, 0.599], [0.615, 2.604, 3.131], [3.131, 5.855, 4.202], [0.194, 7.03, 3.433], [2.388, 9.97, 3.51], [9.549, 10.067, 3.255], [1.065, 8.183, 6.133], [5.271, 5.14, 1.115], [3.932, 2.011, 7.389], [9.117, 9.139, 8.104], [3.802, 6.165, 8.511], [0.373, 6.944, 9.23]]}}, "run_times": ["melt and quench on the learned potential PET-MAD-S 1.6 (with VASP's single points, to correct its pressure), 6 runs (97 to 102 atoms): 6,660 to 12,443 s each on 4 vCPUs (AMD EPYC).", "r²SCAN+rVV10 relaxation in VASP, 6 runs (97 to 102 atoms): 446 to 1,040 s each on 16 vCPUs (AMD EPYC, Intel Xeon).", "r²SCAN response to a field in VASP, 4 runs (97 to 102 atoms): 1,659 to 3,430 s each on 16 vCPUs (AMD EPYC).", "r²SCAN+rVV10 force constants in VASP, 4 runs (97 to 102 atoms): 491 to 987 s each on 16 vCPUs (AMD EPYC).", "r²SCAN+rVV10 elastic constants in VASP, 6 runs (97 to 102 atoms): 1,008 to 1,594 s each on 16 vCPUs (AMD EPYC, Intel Xeon).", "HSE06 levels in VASP, 4 runs (97 to 102 atoms): 348 to 423 s each on 16 vCPUs (AMD EPYC).", "r²SCAN optical spectrum in VASP, 4 runs (97 to 102 atoms): 720 to 1,250 s each on 16 vCPUs (AMD EPYC)."]}